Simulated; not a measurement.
{"formula": "Ba2Ni2Zn", "space_group": "Immm", "property": "optical response and colour of a metal", "method": {"name": "r²SCAN", "program": "dft", "known_error": "In our tests on 21 metals, its reflectance near 633 nm missed the measured one by 4 percentage points in the median, but by 19 to 28 in copper, TiN and AuAl₂, and in an earlier test by 38 in VN."}, "notes": ["The spectrum is that of independent particles, without local fields or spin–orbit coupling. The free electrons' damping isn't calculated, but taken as 0.1 eV. The transitions between bands are smeared by 0.1 eV, and their lifetimes, which would smooth peaks and dips, are left out.", "A reflectance is a flat surface's at normal incidence, and the colour is that of its mirror reflection in daylight. They and ε are means over polarisations. The film is free-standing and has that mean ε, and the sunlight is AM1.5G. The sphere is far smaller than the wavelength, and a value for a range is a mean over photon energy. The dip is the lowest clear local minimum from 390 to 750 nm, and its place is only rough.", "The lowest plasmon is taken as the first energy at which ε₁ rises through zero with an ε₂ under 2, or under 5 if that zero is sharp. The strongest peak of energy loss can lie far higher. Over 8 eV ε₁ often grazes zero, so the plasmon can be many eV wide, and another zero could have counted. Its energy hasn't been tested against measurement."], "caution": "The crystal's structure or ground state is in some doubt; see the notes after the results.", "values": {"unscreened_plasma_energy_of_free_electrons_eV": 3.5, "least_unscreened_plasma_energy_over_polarisations_eV": 2.22, "polarisation_of_plasmon_and_onset": "along a", "lowest_plasmon_eV": 8.56, "interband_onset_eV": null, "reflectance_percent": {"450 nm": 50, "550 nm": 51, "633 nm": 52, "650 nm": 53}, "permittivity_at_633_nm": {"ε1": -2.4, "ε2": 13}, "dip_in_reflectance": {"wavelength_nm": 480, "reflectance_percent": 48}, "interband_ε2": {"0.5 eV": 33, "0.75 eV": 25, "1 eV": 25, "1.25 eV": 22, "1.5 eV": 16, "2 eV": 13, "3 eV": 11, "5 eV": 3.9}, "plasmonic_quality_−ε1/ε2_at_633_nm": 0.18, "colour_CIELAB": {"L*": 76, "a*": 1, "b*": 0, "C*": 1}, "sunlight_absorbed_by_an_opaque_piece_percent": 46, "daylight_through_a_10_nm_film_percent": 33, "width_of_hyperbolic_range_eV": 0.0, "absorption_of_a_small_sphere_in_water_um2_per_um3": {"400 to 700 nm": 20, "700 to 1350 nm": 6.5}, "mean_interband_ε2_from_800_to_2500_nm": 24}, "structure": {"cell": {"a": 4.359, "b": 6.122, "c": 9.565}, "sites": [["Ba", "4i", 0, 0, 0.3153], ["Ni", "4g", 0, 0.1874, 0], ["Zn", "2b", 0, 0.5, 0.5]], "relaxed_in": "r²SCAN", "starting_structure": "a guess, made by putting other elements into a structure that a learned potential had relaxed, and scaling its cell"}, "ground_state": {"method": "r²SCAN", "program": "dft", "energy_above_hull_meV_per_atom": 99, "magnetic_order": "none"}, "notes_on_the_results": {"notes": ["The free electrons' plasma energy is 3.50 eV (4.3 along a, 3.6 along b and 2.2 along c). The plasmon is given for light polarised along a, where the crystal conducts best. That polarisation's ε₁ first rises through zero at 0.88 eV, but with an ε₂ of 27 that is too damped to count as a plasmon. The lowest zero that is sharp, or has little loss, is the plasmon at 8.56 eV.", "For light polarised along a, the ε₂ of the transitions between bands is already over 1 at 0.3 eV, the lowest energy that is looked at, so no onset is given. A clear window, in which it stays under 1 just above the plasmon, is looked for only where the plasmon lies under 5 eV.", "At 633 nm, by axis, ε is −7.9 + 15i along a, −5.0 + 14i along b and 5.8 + 11i along c. Depending on the polarisation, it reflects 62% along a, 56% along b and 38% along c, a contrast of 24 points.", "The absorption of a small sphere of it in water has no strong, clear peak between 0.5 and 5 eV, but rises to 110 μm² per μm³ by 5 eV. The sphere's plasmon needs ε₁ near −3.5 and a small ε₂.", "From 0.60 eV to 2.97 eV, ε₁ is negative for one polarisation and positive for another, and that is the widest of several such stretches. But to count as hyperbolic it has to be larger in size than ε₂ in both, and no such range is 0.05 eV wide. Within that stretch it comes nearest at 1.96 eV, where ε is −7.9 + 15i along a, −5.0 + 14i along b and 5.8 + 11i along c.", "The remaining notes are on the crystal's structure and ground state.", "Another structure of this formula, one from Alexandria in space group R-3m, lies 99 meV per atom below the crystal."]}, "run_times": {"this_property": ["r²SCAN single point with independent-particle optics (5 atoms, 576 k-points, 288-point k-mesh for the optics, 91 bands, k·p interpolation between the k-points): 64 s on 4 vCPUs (Intel Xeon)."]}}